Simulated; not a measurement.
{"subject": "GaAs with Al on 3.12% of the Ga sites (6.9×10²⁰ cm⁻³)", "series": ["Dopants on 3.12% of the Ga sites of GaAs (6.9×10²⁰ cm⁻³)", "Al on Ga in GaAs"], "host": {"name": "GaAs", "space_group": "F-43m", "conventional_vectors_ang": {"a": [5.668, 0.0, 0.0], "b": [0.0, 5.668, 0.0], "c": [0.0, 0.0, 5.668]}, "about": "Its lattice was relaxed beforehand in our DFT code, with r²SCAN.", "conduction_edge_at": "Γ", "valence_edge_at": "Γ"}, "cell": {"about": "One neutral dopant in a periodic cell with the undoped lattice, so the dopants form an ordered array, all of them substitutional, with no pairs, clusters or compensating defects. It doesn't show whether so much can be dissolved, or how much of it would be active in a real sample. In particular, one neutral dopant can't form a negative DX centre by taking another's electron.", "formula": "Ga31As32Al", "nearest_dopants_apart_ang": 11.3, "vectors_ang": [[11.336, 0.0, 0.0], [0.0, 11.336, 0.0], [0.0, 0.0, 11.336]]}, "structure": {"method": "r²SCAN in VASP 6.6.1 (our patched build), on a k-mesh of 3×3×3, through Γ, with our own optimiser. PBEsol first relaxed 6 starts with no symmetry in a cell of 64 atoms: the dopant on its site, with its neighbours moved out or in, with a bond broken in either of two ways, and shaken. r²SCAN then relaxed the lowest few there, each with the symmetry that it nearly had, and the best once more with no symmetry and a bond stretched. A form with less symmetry is taken only if it's lower by about 0.03 eV. In r²SCAN, a dopant whose valence differs from the replaced atom's began with a moment, and unless one is given lost it, or was lower without it. A hybrid's own relaxation, which wasn't run, might trap a carrier that this leaves free.", "site": "Ga site, beside 4 As", "point_group": "-43m", "keeps_the_site's_symmetry": true, "dopant's_move_ang": 0.0, "bonds_ang": ["As 2.452", "As 2.452", "As 2.452", "As 2.452"], "the_replaced_atom's_bonds_ang": ["As 2.454", "As 2.454", "As 2.454", "As 2.454"], "atoms_near_the_dopant_ang": ["Al 0.000 0.000 0.000", "As -1.416 1.416 -1.416", "As -1.416 -1.416 1.416", "As 1.416 1.416 1.416", "As 1.416 -1.416 -1.416", "Ga 0.001 2.834 2.834", "Ga -0.001 2.834 -2.834", "Ga -0.001 -2.834 2.834", "Ga 0.001 -2.834 -2.834", "Ga 2.834 0.001 2.834", "Ga 2.834 -0.001 -2.834", "Ga 2.834 2.834 0.001", "Ga 2.834 -2.834 -0.001", "Ga -2.834 -0.001 2.834", "Ga -2.834 0.001 -2.834", "Ga -2.834 2.834 -0.001", "Ga -2.834 -2.834 0.001"]}, "lattice_strain": {"method": "r²SCAN in VASP 6.6.1 (our patched build): the doped cell's stress, less the undoped cell's and corrected for the plane waves' cutoff and the forces left on its atoms, over the host's stiffness. This is the strain that would free the cell, to first order, averaged over the dopant's orientations. It includes the free carriers' own effect. The bands below are at the undoped lattice, and the gap's further change is the undoped host's under this strain, in r²SCAN.", "known_error": "Against measured lattices, for 17 dopants in Si, Ge, diamond, GaAs, GaSb and two oxides, the median error in the strain over the dopants' density was 0.25 Å³, or 9%, with every sign right, which passed our check. In those oxides, Nb's in SrTiO₃ was 1% too large, and Sn's in In₂O₃ 37% too small. It has no layered host.", "mean_linear_strain_percent": 0.006, "linear_strain_over_the_dopants'_density_ang3": 0.09, "gap's_further_change_eV": -0.001}, "bands": {"method": "Each method is a self-consistent run in VASP 6.6.1 (our patched build) on the structure above, with a Gaussian smearing of 0.08 eV and no spin–orbit coupling. Our own script unfolds its orbitals by projecting them on the host's Bloch states. A doped cell's band edge is where most of the weight of the host's edge state has gone, so the dopant's own states may lie in the gap beyond it. Where the dopant splits degenerate states, an edge or valley is the mean of those that fold onto one k-point of the cell. Changes are from the same cell with no dopant, and an edge's own shift is against the mean potential at the cores of the host's atoms beyond the dopant's neighbours. A share on an atom is that of the weight within all the atoms' spheres. Carriers count as free where over half of their orbital (or 35%, if that gives a whole number of them) lies on the host's few states nearest the edge, or nearly all on its nearest dozen, and the edge itself holds some. Two filled orbitals that share one such state evenly count as one. The plane waves reach 430 eV, with the PAW files Al_GW, As_GW and Ga_d_GW. The array folds host states near the conduction edge onto each other, and the dopant's self-consistent potential mixes them. The scattering potential is the root-mean-square matrix element between those that first become nearly level, about 0.42 eV from the edge and 0.96 Å⁻¹ apart, times the cell's volume. Where a second band is nearly level at the same wavevector, the mean includes the element with it too, which may be zero by symmetry. In the Born approximation the rate of scattering between them goes as its square. It isn't a mobility, and says nothing of scattering between other states. It's left out where the dopant mixes them strongly with further levels.", "known_error": "For 11 isovalent dopants in tetrahedral hosts and In₂O₃, HSE06's change of gap, with the lattice free, always had the measured sign, and a median error of 0.02 eV, or 18% (15 to 34% in the meta-GGAs). It missed our check on the differences between one host's dopants. In our tests on F in ZnO and Al in Si, a cutoff of 620 eV with finer grids moved the meta-GGAs' change of gap, Fermi level and mass by at most 1%. For Al in 54 atoms of Si, a finer k-mesh moved HSE06's by 3%, 1% and under 1%. The array's shape matters. For 147 dopants in two shapes of cell, scaled to one concentration, r²SCAN's change of gap differed by a median of 0.012 eV (28% of it), and for one in ten by over 0.04 eV, or more than its own size. ", "HSE06, a screened hybrid": {"k_mesh": "2×2×2, shifted off Γ", "spin": "It was run without spin.", "outcome": "It gives no free carriers.", "undoped_gap_eV": 1.304, "gap_change_eV": 0.041, "conduction_edge": {"shift_eV": 0.026, "weight_kept_percent": 98, "on_the_dopant_percent": 0.5}, "valence_edge": {"shift_eV": -0.015, "weight_kept_percent": 100, "on_the_dopant_percent": 0.4}, "gap_between_the_cell's_filled_and_empty_bands_at_the_k_points_run_eV": 1.345, "next_valleys": [{"band": "conduction", "at": "L", "from_the_edge_when_undoped_eV": 0.411, "change_eV": -0.011}], "conduction_band_at_the_level_that_one_electron_for_each_dopant_would_reach": {"slope_over_the_undoped_band's": 0.99, "at_each_pair_of_k_points": [0.99, 0.99, 0.99, 0.99], "with_only_the_seven_nearest_put_down_to_the_array": 0.99, "with_the_array's_own_slowing": 0.99, "weight_kept_percent": 99, "on_the_dopant_percent": 0.8, "mostly_in_its_shell": "s", "on_the_replaced_atom_when_undoped_percent": 1.9}, "scattering_potential_for_electrons_eV_ang3": 26.0}, "r²SCAN, a meta-GGA": {"k_mesh": "6×6×6, shifted off Γ", "spin": "It was run without spin.", "outcome": "It gives no free carriers.", "gap_change_eV": 0.044, "conduction_edge": {"shift_eV": 0.029, "weight_kept_percent": 98, "on_the_dopant_percent": 0.5}, "valence_edge": {"shift_eV": -0.015, "weight_kept_percent": 100, "on_the_dopant_percent": 0.4}, "gap_between_the_cell's_filled_and_empty_bands_at_the_k_points_run_eV": 0.97, "next_valleys": [{"band": "conduction", "at": "L", "from_the_edge_when_undoped_eV": 0.409, "change_eV": -0.011}], "conduction_band_at_the_level_that_one_electron_for_each_dopant_would_reach": {"slope_over_the_undoped_band's": 0.99, "at_each_pair_of_k_points": [0.99, 0.99, 0.99, 0.99], "with_only_the_seven_nearest_put_down_to_the_array": 0.99, "with_the_array's_own_slowing": 0.99, "weight_kept_percent": 99, "on_the_dopant_percent": 0.7, "mostly_in_its_shell": "s", "on_the_replaced_atom_when_undoped_percent": 1.9}, "scattering_potential_for_electrons_eV_ang3": 29.0}, "TASK, a meta-GGA made for band gaps": {"k_mesh": "6×6×6, shifted off Γ", "spin": "It was run without spin.", "outcome": "It gives no free carriers.", "gap_change_eV": 0.047, "conduction_edge": {"shift_eV": 0.028, "weight_kept_percent": 97, "on_the_dopant_percent": 0.3}, "valence_edge": {"shift_eV": -0.019, "weight_kept_percent": 100, "on_the_dopant_percent": 0.4}, "gap_between_the_cell's_filled_and_empty_bands_at_the_k_points_run_eV": 1.596, "next_valleys": [{"band": "conduction", "at": "L", "from_the_edge_when_undoped_eV": 0.337, "change_eV": -0.011}], "conduction_band_at_the_level_that_one_electron_for_each_dopant_would_reach": {"slope_over_the_undoped_band's": 0.99, "at_each_pair_of_k_points": [0.99, 0.99, 0.99, 0.99], "with_only_the_seven_nearest_put_down_to_the_array": 0.99, "with_the_array's_own_slowing": 0.98, "weight_kept_percent": 98, "on_the_dopant_percent": 0.6, "mostly_in_its_shell": "s", "on_the_replaced_atom_when_undoped_percent": 1.9}, "scattering_potential_for_electrons_eV_ang3": 37.0}, "LAK, a meta-GGA made for gaps and bonding": {"k_mesh": "6×6×6, shifted off Γ", "spin": "It was run without spin.", "outcome": "It gives no free carriers.", "gap_change_eV": 0.041, "conduction_edge": {"shift_eV": 0.026, "weight_kept_percent": 97, "on_the_dopant_percent": 0.4}, "valence_edge": {"shift_eV": -0.015, "weight_kept_percent": 100, "on_the_dopant_percent": 0.4}, "gap_between_the_cell's_filled_and_empty_bands_at_the_k_points_run_eV": 1.455, "next_valleys": [{"band": "conduction", "at": "L", "from_the_edge_when_undoped_eV": 0.269, "change_eV": -0.009}], "conduction_band_at_the_level_that_one_electron_for_each_dopant_would_reach": {"slope_over_the_undoped_band's": 0.99, "at_each_pair_of_k_points": [0.99, 0.99, 0.99, 0.99], "with_only_the_seven_nearest_put_down_to_the_array": 0.99, "with_the_array's_own_slowing": 0.99, "weight_kept_percent": 99, "on_the_dopant_percent": 0.7, "mostly_in_its_shell": "s", "on_the_replaced_atom_when_undoped_percent": 1.9}, "scattering_potential_for_electrons_eV_ang3": 28.0}, "agreement": "The methods agree on the number of free carriers. At the undoped lattice the gap widens in HSE06, r²SCAN, TASK and LAK."}, "run_times": ["PBEsol relaxation of a doped cell in VASP, 6 runs (64 atoms): 226 to 352 s each on 8 vCPUs (AMD EPYC, Intel Xeon).", "r²SCAN relaxation of a doped cell in VASP, 2 runs (64 atoms): 293 to 3,430 s each on 32 vCPUs (AMD EPYC).", "r²SCAN stress of the doped cell in VASP (64 atoms): 1,100 s on 32 vCPUs (AMD EPYC).", "r²SCAN stress of the undoped cell in VASP (64 atoms): 769 s on 32 vCPUs (AMD EPYC).", "r²SCAN bands of the doped cell in VASP (64 atoms): 741 s on 32 vCPUs (AMD EPYC).", "r²SCAN bands of the undoped cell in VASP (64 atoms): 1,124 s on 32 vCPUs (AMD EPYC).", "TASK bands of the doped cell in VASP (64 atoms): 1,349 s on 32 vCPUs (AMD EPYC).", "TASK bands of the undoped cell in VASP (64 atoms): 997 s on 32 vCPUs (AMD EPYC).", "LAK bands of the doped cell in VASP (64 atoms): 1,366 s on 32 vCPUs (AMD EPYC).", "LAK bands of the undoped cell in VASP (64 atoms): 998 s on 32 vCPUs (AMD EPYC).", "HSE06 bands of the doped cell in VASP (64 atoms): 6,856 s on 32 vCPUs (AMD EPYC).", "HSE06 bands of the undoped cell in VASP (64 atoms): 5,250 s on 32 vCPUs (Intel Xeon)."]}